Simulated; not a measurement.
{"formula": "MgCd4Te5", "space_group": "R3m", "property": "surface energy and band edges", "of": {"face": "(1 1 -2 3)", "terminations": ["Cd, with Te at 0.11 Å, Cd at 0.46 Å, Te at 0.57 Å, Cd at 0.92 Å, Te at 1.03 Å and Mg at 1.37 Å beneath it as cut", "Te, with Cd at 0.12 Å, Te at 0.46 Å and Mg at 0.57 Å beneath it as cut"]}, "method": {"name": "r²SCAN+rVV10 on a slab", "program": "dft"}, "notes": ["The cut breaks 6.0 Cd–Te (2.82 Å) and 1.3 Mg–Te (2.80 Å) bonds per nm², for the two new faces together.", "The slab's two sides differ, so its energy and stress are their means, and any pair of numbers is in the order of the terminations.", "The slab is bare and stoichiometric. A learned potential (PET-OMat) chose its cut.", "The values leave out spin–orbit coupling.", "The remaining notes are on the crystal's structure and ground state.", "The gap in r²SCAN+rVV10 is typically 20 to 30% too narrow, by our tests.", "With spin–orbit coupling a gap in r²SCAN+rVV10 is usually too narrow, so it needn't be nearer the real one than the gap without."], "caution": "Some of these results are doubtful; see the notes after them.", "structure": {"cell": {"a": 4.601, "c": 56.287}, "sites": [["Mg", "3a", 0, 0, 0], ["Cd", "3a", 0, 0, 0.1998], ["Cd", "3a", 0, 0, 0.3991], ["Cd", "3a", 0, 0, 0.6001], ["Cd", "3a", 0, 0, 0.7995], ["Te", "3a", 0, 0, 0.1496], ["Te", "3a", 0, 0, 0.3488], ["Te", "3a", 0, 0, 0.5499], ["Te", "3a", 0, 0, 0.7493], ["Te", "3a", 0, 0, 0.9504]], "relaxed_in": "r²SCAN+rVV10", "starting_structure": "a calculated one from the Alexandria database", "slab": {"atoms": 80, "thickness_A": 18.3, "surface_cell": {"a": 7.97, "b": 18.95, "gamma": 94.0}}}, "values": {"mean_surface_energy_J_per_m2": null, "ionisation_energy_eV": null, "electron_affinity_eV": null}, "ground_state": {"method": "r²SCAN+rVV10", "program": "dft", "energy_above_hull_meV_per_atom": 1, "magnetic_order": "none"}, "notes_on_the_results": {"notes": ["As cut, the slab has an electric field inside, from a polar cut or from charge that passes between its sides, and it wasn't relaxed. Another termination of this face needn't have one. Such a field tilts a slab's levels, and makes its energy depend on its thickness. So its figures are unreliable, and none is given as a value."], "on_the_method": {"known_error": "None applies, since it gives no value."}}, "run_times": {"this_property": ["The learned potential PET-OMat, first guess at the structure, which DFT may not use (10 atoms): 7 s on 4 vCPUs (Intel Xeon).", "The learned potential PET-OMat, screening and relaxations of candidate slabs, 4 runs (at most 128 atoms): from 34 s (1 face) to 4.3 min (14 faces) on 16 vCPUs, summing to 7.7 min.", "r²SCAN+rVV10 relaxation in a fixed cell, 4 runs (cell with vacuum): from 50 s (50 atoms, 3 k-points, 4 steps) to 2.5 min (80 atoms, 4 k-points, 5 steps) on 16 vCPUs (AMD EPYC), summing to 6.0 min.", "r²SCAN+rVV10 single point, 17 runs: from 24 s (50 atoms, 2 k-points, cell with vacuum) to 6.8 min (80 atoms, 21 k-points, cell with vacuum) on 16 vCPUs (AMD EPYC), summing to 39 min.", "r²SCAN+rVV10 single point, 4 runs (10 atoms): from 15 s (55 k-points) to 33 s (66 k-points) on 4 vCPUs (AMD EPYC), summing to 1.8 min.", "r²SCAN+rVV10 single point with band energies, 2 runs (80 atoms, cell with vacuum): 4.8 min (6 k-points, bands at 11 k-points) and 5.5 min (5 k-points, bands at 13 k-points) on 16 vCPUs (AMD EPYC).", "r²SCAN+rVV10 single point with band energies, 2 runs (10 atoms, bands at 1 k-point): 5 s (25 k-points) and 6 s (49 k-points) on 4 vCPUs (AMD EPYC).", "HSE06 single point (10 atoms, 49 k-points): 21 s on 16 vCPUs (AMD EPYC).", "HSE06 single point, 2 runs (50 atoms, cell with vacuum): 14 min (2 k-points) and 32 min (3 k-points) on 32 vCPUs (AMD EPYC).", "Together these used 42 vCPU-hours.", "These runs were for 6 cuts of its faces together."]}}